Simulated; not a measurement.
{"formula": "Ca5Zn4Sn", "space_group": "P4/mmm", "property": "relaxed structure and formation energy", "method": {"name": "r²SCAN", "program": "dft", "known_error": "On alloys and other crystals with few anions or none in our tests, it missed measured formation enthalpies by 0.05 eV per atom and volumes by 1.5% on average. Its competing phases and elements may have used any of our builds. Put on one zero, their energies agreed within 0.13 meV per atom in nine of ten, but about one magnetic run in fifty ended in another state."}, "notes": ["A learned potential took the relaxation's first steps, and DFT finished it. No distortion of lower symmetry was looked for, except any that an order of spins or orbitals brings, so the crystal may be unstable against one.", "The values with spin–orbit coupling rest on a further run, with no atom moved. All the others leave it out.", "The hull is built from a list of measured and predicted phases of these elements, in the same method. Most of those were relaxed by a learned potential and then loosely by DFT, which in a few left the potential's cell as it was.", "The states at the Fermi level are averaged over about 0.1 eV.", "A label such as Ca1 counts that element's sites, in the structure's order.", "The formation energy is relative to fcc Ca, hcp Zn and grey Sn.", "Our list of phases has no other structure of this formula, so none was compared.", "r²SCAN puts grey tin, the reference for Sn, about 0.1 eV per atom too far below white tin, the metal (against the real difference in Mehl et al., arXiv:2010.07168). So a metal's formation energy can be about 0.1 eV too high for each Sn atom, as our fit to measured intermetallics also finds, with a wide scatter. That changes its energy above the hull only where elemental Sn is a competing phase."], "structure": {"cell": {"a": 3.667, "c": 18.682}, "sites": [["Ca", "1a", 0, 0, 0], ["Ca", "2g", 0, 0, 0.1951], ["Ca", "2g", 0, 0, 0.3893], ["Zn", "2h", 0.5, 0.5, 0.0969], ["Zn", "2h", 0.5, 0.5, 0.2894], ["Sn", "1d", 0.5, 0.5, 0.5]], "relaxed_in": "r²SCAN", "before_relaxation": {"source": "a calculated one from the Alexandria database", "space_group": "P4/mmm", "cell": {"a": 3.686, "c": 18.813}, "sites": [["Ca", "1a", 0, 0, 0], ["Ca", "2g", 0, 0, 0.195], ["Ca", "2g", 0, 0, 0.3901], ["Zn", "2h", 0.5, 0.5, 0.0969], ["Zn", "2h", 0.5, 0.5, 0.2913], ["Sn", "1d", 0.5, 0.5, 0.5]]}}, "values": {"formation_energy_eV_per_atom": -0.326, "energy_above_hull_meV_per_atom": 100, "cohesive_energy_eV_per_atom": 2.28, "band_gap_eV": 0.0, "states_at_fermi_level_per_eV_per_atom": 0.58, "unenhanced_sommerfeld_coefficient_mJ_per_K2_per_mol_of_atoms": 1.36, "density_g_per_cm3": 3.84, "volume_Å3_per_atom": 25.12, "magnetic_order": "none", "formation_energy_with_spin_orbit_eV_per_atom": -0.326, "band_gap_with_spin_orbit_eV": 0.0, "states_at_fermi_level_with_spin_orbit_per_eV_per_atom": 0.57, "dimensions_of_bonding": 3, "is_polar": false, "nearest_neighbours_Å": {"Ca–Zn": 3.13, "Ca–Sn": 3.32}, "neighbours": {"Ca1": "8 Zn at 3.16 Å and 6 Ca (2 at 3.64 and 4 at 3.67 Å)", "Ca2": "8 Zn (4 at 3.13 and 4 at 3.18 Å) and 6 Ca (1 at 3.63, 1 at 3.64 and 4 at 3.67 Å)", "Ca3": "4 Zn at 3.19 Å, 4 Sn at 3.32 Å and 5 Ca (1 at 3.63 and 4 at 3.67 Å)", "Zn1": "8 Ca (4 at 3.16 and 4 at 3.18 Å)", "Zn2": "8 Ca (4 at 3.13 and 4 at 3.19 Å)", "Sn": "8 Ca at 3.32 Å and 4 Sn at 3.67 Å"}, "shortest_distances_of_other_pairs_Å": {"Zn–Zn": 3.6, "Zn–Sn": 3.93}, "lowest_mixture_of_other_formulas": [{"formula": "CaZn", "space_group": "Pnma", "share_of_atoms": 0.4, "formation_energy_eV_per_atom": -0.252, "structure_is_by_analogy": true}, {"formula": "Ca2Sn", "space_group": "Pnma", "share_of_atoms": 0.3, "formation_energy_eV_per_atom": -0.766, "structure_is_from": "the Materials Project"}, {"formula": "CaZn2", "space_group": "Imma", "share_of_atoms": 0.3, "formation_energy_eV_per_atom": -0.318, "structure_is_from": "the Materials Project"}], "energy_above_that_mixture_meV_per_atom": 100}, "notes_on_the_results": {"notes": ["No lower state came from starting with parallel or opposed spins."]}, "run_times": {"relaxation_and_ground_state": ["The learned potential PET-MAD, first guess at the structure, which DFT may not use (10 atoms): 12 s on 4 vCPUs (AMD EPYC).", "r²SCAN single point, 9 runs (10 atoms): from 8 s (128 k-points, light settings) to 24 s (36 k-points, spin-polarised) on 4 vCPUs, summing to 2.5 min.", "r²SCAN single point, 2 runs (20 atoms, 64 k-points, spin-polarised, light settings): 9 to 12 s each on 16 vCPUs (AMD EPYC).", "r²SCAN relaxation (10 atoms, 144 k-points, 4 steps): 17 s on 4 vCPUs (AMD EPYC).", "r²SCAN relaxation (10 atoms, 392 k-points, 5 steps): 15 s on 16 vCPUs (AMD EPYC).", "r²SCAN single point with band energies (10 atoms, 256 k-points, bands at 124 k-points): 11 s on 16 vCPUs (AMD EPYC).", "r²SCAN single point with density of states (10 atoms, 98 k-points, 784-point k-mesh for the density of states): 18 s on 4 vCPUs (AMD EPYC).", "r²SCAN+SOC single point with density of states (10 atoms, 98 k-points, 784-point k-mesh for the density of states): 35 s on 16 vCPUs (AMD EPYC).", "Together these used 35 vCPU-minutes."]}}